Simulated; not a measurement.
{"material": "amorphous Ti₄₅Hf₃₄Nb₂₁ oxide", "family": "optical oxide films and glasses", "design": {"base": "Ti", "second": "Hf", "second_percent": 34, "third": "Nb", "third_percent": 21, "fourth": null, "fourth_percent": 0}, "nominal_atomic_percent": {"Hf": 10.95, "Nb": 6.76, "O": 67.79, "Ti": 14.49}, "method": "One cell of this glass, which learned potentials quenched from the melt and DFT then relaxed. One cell's values scatter about the glass's. Springs kept the hot anions from pairing. So fast a quench leaves more disorder than a real glass has, and the composition may really crystallise or unmix. VASP then calculated the cells in r²SCAN+rVV10 at one k-point, without spin. A cell counts as relaxed if no force is over 0.15 eV/Å. A learned potential proposes how the ions follow a strain or a field, and directions in which it slides are pinned. That can leave one cell's modulus a fifth too high. The moduli are Voigt's averages, an upper bound. Neighbours are counted within 1.32 times the cation's usual distance to its three nearest anions, and their means are over the cations. The mean bond length averages each kind of bond's median. The formation energy is from the elements' crystals and molecules, whose runs had their own cutoff and k-meshes, with no correction. The electrons' responses are plain r²SCAN's. The spectrum is of independent electrons on a finer mesh, with the empty bands raised by HSE06's shift. Tauc's line is fitted where α is 30,000 to 200,000 per cm, and no gap is given where it ends well below the cells' lowest transitions. The index is at 633 nm, from ε∞ in a finite field, with that spectrum's dispersion.", "check_against_measurements": {"summary": "Against measurements on dense films and bulk glasses of oxides and oxynitrides, this method's mean error, and its root-mean-square error in a change, were: density 1% low and 5% (45 cases); Young's modulus 18% low and 21% (29 cases); index 1% high and 3% (34 cases); dielectric constant κ 3% low and 37% (76 cases); Tauc gap 13% low and 23% (31 cases, and 1 with no value). Over amorphous materials of all sorts, they were 1% high and 2% for 50 bond lengths, and 1% high and 13% for 53 coordination numbers. No formation energy or thermal conductivity was compared.", "properties": {"density": {"bar": "met", "least_change_taken_as_resolved": "12%"}, "Young's modulus": {"bar": "missed, with an error in a change of 21% (23% among films), against a bar of 11% and 64% for predicting no change", "least_change_taken_as_resolved": "26%"}, "refractive index": {"bar": "missed, with an error in a change of 4.1% among films, against a bar of 3.5% and 19% for predicting no change", "least_change_taken_as_resolved": "7%"}, "dielectric constant κ": {"bar": "missed, with an error in a change of 37% (45% among films), against a bar of 15% and 90% for predicting no change", "least_change_taken_as_resolved": "57%"}, "Tauc gap": {"bar": "missed, with an error in a change of 23%, against a bar of 9% and 39% for predicting no change", "least_change_taken_as_resolved": "26%"}, "mean bond length": {"bar": "missed, with an error in a change of 2.7% among films, against a bar of 2% and 22% for predicting no change", "least_change_taken_as_resolved": "4%"}, "mean coordination number": {"bar": "missed, with an error in a change of 13% (15% among films), against a bar of 10% and 69% for predicting no change", "least_change_taken_as_resolved": "17%"}}}, "atoms_in_the_cell": {"Hf": 11, "Nb": 6, "O": 65, "Ti": 14}, "density_g_per_cm3": 5.928, "mean_coordination": 5.839, "mean_bond_length_angstrom": 2.011, "formation_energy_ev_per_atom": -3.348, "static_dielectric_constant": 21.94, "refractive_index": 2.238, "tauc_gap_ev": 4.353, "electronic_dielectric_constant": 4.775, "hse06_gap_between_levels_at_gamma_ev": 4.258, "failures": ["It gave no elastic constants. They came out unstable, which this method's noise can cause."], "structure_from_the_learned_potential": {"cubic_cell_side_angstrom": 10.638, "positions_angstrom": {"Hf": [[6.25, 9.894, 4.069], [8.642, 4.614, 3.09], [7.035, 5.653, 5.82], [4.554, 3.802, 1.992], [10.261, 7.066, 0.373], [1.345, 5.711, 3.191], [2.954, 8.807, 7.898], [1.338, 10.305, 10.55], [7.76, 9.553, 0.498], [9.105, 0.888, 3.702], [1.357, 9.062, 2.987]], "Nb": [[9.898, 2.035, 9.955], [4.41, 1.137, 8.017], [5.491, 7.232, 2.208], [9.927, 9.557, 7.979], [10.082, 6.106, 8.03], [3.396, 3.986, 5.06]], "O": [[8.221, 0.788, 10.514], [2.597, 7.478, 3.434], [0.494, 3.336, 9.568], [4.227, 8.063, 1.152], [10.166, 9.861, 3.149], [0.005, 7.394, 3.372], [3.953, 5.129, 0.62], [3.072, 2.114, 8.81], [10.578, 0.55, 8.939], [1.912, 10.534, 4.345], [9.437, 8.879, 9.807], [0.963, 8.65, 0.937], [0.34, 1.738, 3.224], [4.904, 3.13, 4.045], [0.126, 10.326, 6.384], [3.373, 10.362, 10.245], [2.449, 2.234, 4.891], [8.305, 3.189, 10.45], [4.692, 0.11, 3.056], [8.928, 6.075, 9.553], [0.554, 4.729, 7.301], [9.157, 5.534, 1.353], [2.676, 4.102, 3.078], [6.834, 7.284, 6.958], [3.127, 7.859, 6.241], [6.864, 8.625, 2.479], [2.826, 0.09, 7.081], [5.578, 2.066, 1.26], [4.902, 5.508, 5.541], [9.355, 2.251, 5.289], [10.44, 4.654, 3.812], [7.689, 0.348, 2.22], [4.92, 1.762, 6.397], [8.817, 5.084, 6.756], [0.836, 2.291, 6.947], [2.354, 5.593, 5.028], [4.889, 5.674, 2.995], [3.133, 3.774, 6.833], [6.82, 4.142, 1.644], [8.234, 9.487, 4.501], [3.609, 7.586, 9.386], [7.047, 1.18, 4.595], [1.344, 6.023, 1.133], [5.159, 8.023, 4.116], [5.709, 10.229, 0.588], [6.618, 6.608, 0.824], [5.958, 1.812, 8.899], [8.65, 2.602, 2.541], [0.782, 6.628, 9.318], [3.231, 2.181, 1.685], [10.049, 7.754, 7.175], [1.257, 9.158, 8.775], [8.891, 2.586, 8.046], [8.969, 8.219, 1.492], [6.577, 4.694, 9.344], [2.676, 4.918, 9.078], [8.022, 6.498, 4.087], [5.887, 9.702, 6.028], [0.246, 1.228, 0.665], [8.16, 9.929, 7.594], [7.274, 4.049, 4.496], [2.282, 10.589, 1.882], [4.82, 9.728, 8.296], [6.604, 3.681, 6.839], [6.61, 8.627, 9.596]], "Ti": [[1.903, 3.554, 8.235], [2.029, 1.552, 3.147], [7.551, 5.149, 0.211], [6.268, 2.638, 5.216], [1.542, 0.772, 5.99], [4.236, 0.579, 1.421], [8.902, 8.184, 3.371], [4.869, 8.964, 10.187], [6.578, 8.967, 7.488], [3.812, 6.97, 4.868], [7.118, 3.194, 8.544], [9.877, 3.249, 6.612], [2.738, 6.099, 10.379], [7.434, 2.029, 1.235]]}}, "structure_relaxed_by_dft": {"cubic_cell_side_angstrom": 10.583, "positions_angstrom": {"Hf": [[6.174, 9.844, 4.033], [8.604, 4.578, 3.08], [6.998, 5.626, 5.799], [4.545, 3.779, 1.973], [10.218, 7.018, 0.391], [1.334, 5.65, 3.187], [2.927, 8.738, 7.835], [1.308, 10.251, 10.49], [7.722, 9.494, 0.482], [9.046, 0.851, 3.716], [1.378, 9.005, 2.97]], "Nb": [[9.851, 2.048, 9.933], [4.392, 1.115, 7.899], [5.414, 7.172, 2.195], [9.882, 9.537, 7.92], [10.024, 6.08, 7.992], [3.411, 3.915, 5.045]], "O": [[8.192, 0.796, 10.465], [2.603, 7.41, 3.395], [0.488, 3.372, 9.555], [4.176, 8.067, 1.159], [10.118, 9.771, 3.162], [0.026, 7.321, 3.334], [3.996, 5.227, 0.688], [3.098, 2.093, 8.731], [10.548, 0.574, 8.907], [1.955, 10.446, 4.323], [9.398, 8.866, 9.782], [0.971, 8.585, 0.935], [0.354, 1.695, 3.289], [4.911, 3.091, 3.965], [0.074, 10.297, 6.317], [3.342, 10.301, 10.182], [2.47, 2.19, 4.882], [8.243, 3.194, 10.407], [4.642, 0.141, 3.019], [8.864, 6.053, 9.512], [0.576, 4.723, 7.272], [9.122, 5.481, 1.348], [2.624, 3.961, 3.073], [6.821, 7.313, 6.861], [3.08, 7.787, 6.187], [6.776, 8.577, 2.438], [2.812, 0.065, 7.008], [5.552, 2.064, 1.202], [4.899, 5.455, 5.581], [9.273, 2.206, 5.292], [10.385, 4.604, 3.871], [7.652, 0.315, 2.207], [4.806, 1.9, 6.306], [8.781, 5.074, 6.729], [0.84, 2.28, 6.919], [2.37, 5.52, 4.974], [4.825, 5.63, 3.076], [3.072, 3.825, 6.81], [6.782, 4.133, 1.671], [8.156, 9.431, 4.487], [3.592, 7.537, 9.328], [7.006, 1.164, 4.543], [1.338, 5.953, 1.136], [5.142, 7.975, 4.117], [5.689, 10.189, 0.547], [6.572, 6.586, 0.827], [5.973, 1.725, 8.763], [8.628, 2.567, 2.544], [0.79, 6.591, 9.276], [3.209, 2.189, 1.565], [9.973, 7.734, 7.138], [1.235, 9.11, 8.71], [8.876, 2.604, 8.027], [8.904, 8.149, 1.496], [6.506, 4.66, 9.305], [2.707, 4.848, 9.113], [7.981, 6.455, 4.068], [5.794, 9.769, 6.013], [0.243, 1.232, 0.702], [8.103, 9.941, 7.578], [7.244, 4.034, 4.478], [2.257, 10.554, 1.861], [4.777, 9.65, 8.25], [6.601, 3.663, 6.811], [6.585, 8.571, 9.518]], "Ti": [[1.889, 3.537, 8.217], [2.044, 1.603, 3.099], [7.502, 5.132, 0.199], [6.254, 2.624, 5.179], [1.532, 0.761, 5.915], [4.196, 0.578, 1.358], [8.862, 8.132, 3.363], [4.85, 8.904, 10.118], [6.537, 8.971, 7.434], [3.813, 6.889, 4.838], [7.092, 3.159, 8.504], [9.84, 3.249, 6.566], [2.731, 6.092, 10.344], [7.401, 2.008, 1.241]]}}, "run_times": ["melt and quench on the learned potential PET-MAD-S 1.6 (with VASP's single points, to correct its pressure), 6 runs (96 to 103 atoms): 7,635 to 8,369 s each on 4 vCPUs (AMD EPYC).", "r²SCAN+rVV10 relaxation in VASP, 6 runs (96 to 103 atoms): 382 to 4,881 s each on 16 vCPUs (AMD EPYC, Intel Xeon).", "r²SCAN response to a field in VASP, 4 runs (96 to 100 atoms): 1,970 to 2,604 s each on 16 vCPUs (AMD EPYC, Intel Xeon).", "r²SCAN+rVV10 force constants in VASP, 4 runs (96 to 100 atoms): 561 to 4,580 s each on 16 vCPUs (AMD EPYC, Intel Xeon).", "r²SCAN+rVV10 elastic constants in VASP, 5 runs (96 to 103 atoms): 1,435 to 2,971 s each on 16 vCPUs (AMD EPYC, Intel Xeon).", "HSE06 levels in VASP, 4 runs (96 to 100 atoms): 334 to 382 s each on 16 vCPUs (AMD EPYC, Intel Xeon).", "r²SCAN optical spectrum in VASP, 4 runs (96 to 100 atoms): 488 to 1,977 s each on 16 vCPUs (AMD EPYC, Intel Xeon).", "r²SCAN+rVV10 elastic constants in VASP, with no result: 1,617 s on 16 vCPUs (AMD EPYC)."]}